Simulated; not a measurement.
{"formula": "SnMoF5", "space_group": "C2/c", "property": "relaxed structure and formation energy", "method": {"name": "r²SCAN+U (U = 2.7 eV on Mo)", "program": "dft", "known_error": "On oxides and halides with a U in our tests, it missed measured formation enthalpies by 0.03 eV per atom and volumes by 1% on average. Its competing phases and elements may have used any of our builds. Put on one zero, their energies agreed within 0.13 meV per atom in nine of ten, but about one magnetic run in fifty ended in another state."}, "notes": ["The values with spin–orbit coupling rest on a further run, with no atom moved and the spins started along c. All the others leave it out.", "The hull is built from a list of measured and predicted phases of these elements, in the same method. Most of those were relaxed by a learned potential and then loosely by DFT, which in a few left the potential's cell as it was.", "The energies of the metals with a U, and of O₂, F₂ and Cl₂, each have a shift that is fitted to measured formation enthalpies.", "In our tests on fluorides of Cr and Co, the method favoured the metal's higher valence by about 0.2 eV per metal atom, which bears on the energy above the hull.", "A label such as F1 counts that element's sites, in the structure's order.", "The formation energy is relative to grey Sn, Mo's fitted energy and F₂'s fitted energy.", "The gap in r²SCAN+U may be too narrow, but a U on Mo or W can also open a gap in a crystal that is really a metal.", "r²SCAN+U can choose the wrong magnetic order, or give one to a crystal that really has none."], "caution": "Some of these results are doubtful; see the notes after them.", "values": {"formation_energy_eV_per_atom": -2.609, "energy_above_hull_meV_per_atom": 25, "band_gap_eV": 3.72, "gap_is_direct": true, "least_direct_gap_eV": 3.72, "density_g_per_cm3": 4.83, "volume_Å3_per_atom": 15.2, "magnetic_order": "antiferromagnetic", "kind_of_order_is_decided_in_this_method": true, "net_moment_μB_per_formula_unit": 0.0, "formation_energy_with_spin_orbit_eV_per_atom": -2.604, "band_gap_with_spin_orbit_eV": 3.69, "dimensions_of_bonding": 3, "is_polar": false, "nearest_neighbours_Å": {"Mo–F": 2.06, "Sn–F": 2.15}, "neighbours": {"Sn": "4 F (2 at 2.15 and 2 at 2.33 Å) [SnF₄, all to one side, with angles of 77, 79, 93 and 169°]", "Mo": "6 F (2 at 2.06 and 4 at 2.08 Å) [MoF₆ octahedron, angles 86 to 94°]", "F1": "2 Mo at 2.08 Å (136° apart)", "F2": "1 Mo at 2.08 Å and 1 Sn at 2.15 Å (Mo–F–Sn 139°)", "F3": "1 Mo at 2.06 Å and 1 Sn at 2.33 Å (Mo–F–Sn 127°)"}, "shortest_distances_of_other_pairs_Å": {"Mo–Mo": 3.86, "Sn–Sn": 3.9, "Sn–Mo": 3.92}, "lowest_mixture_of_other_formulas": [{"formula": "MoF3", "space_group": "R-3c", "share_of_atoms": 0.571, "formation_energy_eV_per_atom": -2.795, "structure_is_from": "the Materials Project"}, {"formula": "SnF2", "space_group": "Pbcn", "share_of_atoms": 0.429, "formation_energy_eV_per_atom": -2.42, "structure_is_from": "our own calculations"}], "energy_above_that_mixture_meV_per_atom": 25}, "structure": {"cell": {"a": 7.388, "b": 7.553, "c": 7.712, "beta": 98.44}, "sites": [["Sn", "4e", 0, 0.5402, 0.25], ["Mo", "4a", 0, 0, 0], ["F", "4e", 0, 0.1028, 0.25], ["F", "8f", 0.0974, 0.2369, 0.6168], ["F", "8f", 0.2702, 0.0703, 0.0103]], "relaxed_in": "r²SCAN+U (U = 2.7 eV on Mo)", "before_relaxation": {"source": "a calculated one from the Alexandria database", "space_group": "C2/c", "cell": {"a": 9.337, "b": 7.237, "c": 8.193, "beta": 112.49}, "sites": [["Sn", "4e", 0, 0.497, 0.25], ["Mo", "4a", 0, 0, 0], ["F", "4e", 0, 0.0754, 0.25], ["F", "8f", 0.0258, 0.2838, 0.5723], ["F", "8f", 0.2389, 0.0395, 0.0984]]}}, "notes_on_the_results": {"notes": ["DFT reaches this structure both by itself and after a learned potential has taken the relaxation's first steps. Its relaxation looked for no distortion of lower symmetry, except any that an order of spins or orbitals brings. A separate calculation of its harmonic phonons, in the same method, gave an imaginary mode. That may mean that the crystal would distort at 0 K, but in a metal or a magnet it can also be only an error of that calculation. These values are for the structure as given.", "The crystal's relaxation moved far from the starting structure.", "Through its 4 F, Sn shares corners with 4 Mo. Through its 6 F, Mo shares corners with 4 Sn and 2 Mo (Mo–F–Mo 136°).", "The SnF₂ in the mixture lies 4 meV per atom below a measured form, which is in space group C2/c (COD 1523455).", "Occupations of the d shells' natural orbitals, out of 1 for each spin, with U = 2.7 eV on Mo: Mo, majority 0.98 × 3, 0.23, 0.22 and minority 0.21, 0.19, 0.09, 0.08 × 2.", "The band gap is direct, at the zone-boundary point k = (0.5, 0.5, 0). Here k is in the reciprocal axes of the conventional cell."]}, "run_times": {"relaxation_and_ground_state": ["The learned potential PET-MAD, first guess at the structure, which DFT may not use (14 atoms): 21 s on 4 vCPUs (AMD EPYC).", "r²SCAN+U single point, 9 runs (14 atoms): from 9 s (45 k-points, light settings) to 16 s (45 k-points, spin-polarised, light settings) on 4 vCPUs (AMD EPYC), summing to 1.8 min.", "r²SCAN+U single point, 13 runs (spin-polarised): from 8 s (28 atoms, 24 k-points, light settings) to 26 s (28 atoms, 64 k-points, light settings) on 16 vCPUs (AMD EPYC), summing to 3.0 min.", "r²SCAN+U relaxation, 3 runs (14 atoms, spin-polarised): from 7 s (32 k-points, 2 steps) to 15 s (30 k-points, 9 steps) on 16 vCPUs (AMD EPYC), summing to 32 s.", "r²SCAN+U single point with band energies, 3 runs (14 atoms, 192 k-points, spin-polarised): from 24 s (bands at 60 k-points) to 37 s (bands at 177 k-points) on 16 vCPUs (AMD EPYC), summing to 87 s.", "r²SCAN+U single point with band energies (14 atoms, 30 k-points, bands at 14 k-points, spin-polarised): 21 s on 4 vCPUs (AMD EPYC).", "r²SCAN+U+SOC single point with band energies (14 atoms, 30 k-points, bands at 14 k-points): 36 s on 16 vCPUs (AMD EPYC).", "Together these used 1.7 vCPU-hours."]}}